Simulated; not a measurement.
{"formula": "MgFeCrO4", "space_group": "P4_122", "property": "phonon spectrum", "method": {"name": "harmonic phonons by finite displacements in r²SCAN+U", "program": "The DFT code for the forces and phonopy 4.13 for the interpolation, with our own scripts for the force constants and sums", "known_error": "In our tests of r²SCAN on magnetic insulators, mostly with a U, the highest optical frequency at Γ, without any longitudinal shift, was typically 1% from the measured one and at worst 35% (17 crystals), and the entropy, which lacks the spins' part, up to 22% too low (4)."}, "notes": ["The force constants are from frozen waves at 6 distinct wavevectors, on a superlattice that is at least 11 Å across.", "The LO–TO splitting is from Born charges and ε∞ found by perturbation theory with PBEsol+U, on the crystal as relaxed in PBEsol+U, with a U of 2.8 eV on Cr and 3.5 eV on Fe, so the longitudinal modes and the highest frequency are less sure than the rest.", "The sums over the modes are given whether or not the crystal survives to each temperature, and leave out anharmonicity, thermal expansion and the spins' part.", "The forces are those of its calculated ferrimagnetic order at 0 K.", "An instability between the calculated wavevectors could be missed, as could a weak one to a uniform strain.", "The Debye temperature is that of a Debye spectrum with the same mean frequency, and can lie far from the usual one, which rests on the sound waves.", "The dispersion's lines are in the reciprocal axes of the conventional cell, and run from Γ up to the wave that doubles the primitive cell. A point with * is interpolated, which is least sure for the lowest branches, and can make a real mode imaginary. At ζ = 0 the longitudinal modes have their shift for that direction.", "The remaining notes are on the crystal's structure and ground state.", "In our tests on oxides, the gap in r²SCAN with a U missed measured ones by 0.5 eV on average, and was about as often too wide as too narrow.", "r²SCAN+U can choose the wrong magnetic order, or give one to a crystal that really has none."], "values": {"has_imaginary_modes": false, "highest_frequency_cm-1": 727, "optical_frequencies_at_gamma_cm-1": [152, 156, 168, 169, 206, 208, 208, 208, 212, 217, 217, 218, 226, 226, 234, 234, 234, 279, 279, 285, 293, 293, 294, 325, 325, 338, 339, 344, 344, 356, 367, 378, 392, 392, 399, 399, 402, 412, 414, 427, 427, 430, 430, 436, 438, 447, 447, 450, 453, 455, 455, 464, 465, 467, 467, 491, 496, 501, 504, 514, 514, 519, 520, 520, 544, 564, 571, 571, 573, 577, 579, 581, 598, 598, 621, 674, 674, 680, 688, 688, 715], "frequencies_at_zone_boundary_cm-1": {"Z": [91, 91, 92, 92, 154, 154, 191, 191, 192, 192, 206, 206, 221, 221, 223, 223, 237, 237, 244, 244, 254, 254, 258, 258, 311, 311, 337, 337, 344, 344, 354, 354, 378, 378, 391, 391, 394, 394, 399, 399, 405, 405, 423, 423, 433, 433, 445, 445, 446, 446, 451, 451, 453, 453, 455, 455, 483, 483, 485, 485, 504, 504, 517, 517, 519, 519, 534, 534, 568, 568, 572, 572, 592, 592, 592, 592, 645, 645, 674, 674, 700, 700, 710, 710], "X": [106, 119, 125, 137, 169, 172, 180, 188, 197, 201, 204, 206, 209, 221, 225, 236, 237, 242, 243, 245, 252, 257, 286, 297, 308, 324, 340, 342, 342, 347, 350, 359, 367, 372, 379, 384, 386, 389, 394, 397, 399, 414, 414, 426, 428, 429, 432, 436, 439, 442, 447, 451, 454, 455, 463, 466, 469, 482, 486, 488, 495, 499, 508, 515, 521, 533, 540, 552, 564, 564, 572, 579, 580, 581, 598, 603, 628, 657, 671, 683, 685, 704, 705, 727], "R": [122, 122, 125, 125, 151, 151, 154, 154, 195, 195, 210, 210, 219, 219, 227, 227, 249, 249, 276, 276, 286, 286, 289, 289, 313, 313, 320, 320, 326, 326, 353, 353, 370, 370, 384, 384, 391, 391, 397, 397, 405, 405, 414, 414, 428, 428, 435, 435, 441, 441, 449, 449, 455, 455, 458, 458, 489, 489, 491, 491, 500, 500, 506, 506, 518, 518, 543, 543, 567, 567, 574, 574, 586, 586, 605, 605, 640, 640, 664, 664, 709, 709, 717, 717], "M": [146, 154, 154, 159, 161, 167, 167, 174, 204, 209, 209, 215, 227, 229, 229, 230, 256, 272, 272, 273, 277, 279, 279, 293, 306, 306, 310, 314, 315, 349, 349, 353, 363, 371, 371, 390, 392, 401, 401, 405, 405, 408, 412, 425, 426, 435, 435, 440, 442, 444, 444, 445, 460, 461, 461, 461, 465, 465, 466, 469, 506, 508, 516, 522, 522, 534, 534, 552, 562, 571, 576, 576, 579, 579, 580, 618, 641, 675, 675, 675, 678, 687, 687, 718], "A": [158, 158, 163, 163, 173, 173, 176, 176, 204, 204, 210, 210, 214, 214, 227, 227, 245, 245, 248, 248, 288, 288, 288, 288, 325, 325, 326, 326, 330, 330, 354, 354, 366, 366, 384, 384, 386, 386, 402, 402, 408, 408, 412, 412, 425, 425, 433, 433, 441, 441, 458, 458, 462, 462, 463, 463, 468, 468, 468, 468, 504, 504, 517, 517, 524, 524, 548, 548, 566, 566, 567, 567, 586, 586, 594, 594, 662, 662, 678, 678, 679, 679, 709, 709]}, "dispersion_cm-1": {"(ζ, 0, 0)": {"ζ = 0": [0, 0, 0, 152, 156, 168, 169, 206, 208, 208, 208, 212, 217, 217, 218, 226, 227, 234, 234, 237, 279, 279, 285, 293, 294, 294, 325, 325, 338, 339, 344, 344, 356, 367, 378, 392, 393, 399, 399, 402, 412, 414, 427, 428, 430, 431, 436, 438, 447, 450, 453, 453, 455, 464, 465, 467, 467, 481, 491, 496, 501, 504, 514, 515, 519, 520, 536, 544, 564, 571, 573, 577, 579, 581, 597, 599, 621, 669, 674, 674, 680, 688, 715, 715], "ζ = 1/4*": [56, 67, 116, 155, 158, 167, 175, 194, 199, 200, 202, 207, 214, 223, 225, 229, 232, 234, 240, 254, 255, 266, 276, 295, 318, 321, 326, 331, 337, 341, 344, 352, 363, 363, 383, 384, 386, 399, 400, 407, 411, 416, 419, 419, 425, 430, 435, 437, 442, 446, 448, 456, 456, 459, 463, 466, 474, 482, 488, 489, 492, 502, 511, 518, 519, 529, 541, 544, 564, 567, 572, 577, 579, 581, 598, 612, 612, 668, 675, 678, 685, 687, 712, 722], "ζ = 1/2": [106, 119, 125, 137, 169, 172, 180, 188, 197, 201, 204, 206, 209, 221, 225, 236, 237, 242, 243, 245, 252, 257, 286, 297, 308, 324, 340, 342, 342, 347, 350, 359, 367, 372, 379, 384, 386, 389, 394, 397, 399, 414, 414, 426, 428, 429, 432, 436, 439, 442, 447, 451, 454, 455, 463, 466, 469, 482, 486, 488, 495, 499, 508, 515, 521, 533, 540, 552, 564, 564, 572, 579, 580, 581, 598, 603, 628, 657, 671, 683, 685, 704, 705, 727]}, "(ζ, ζ, 0)": {"ζ = 0": [0, 0, 0, 152, 156, 168, 169, 206, 208, 208, 208, 212, 217, 217, 218, 226, 227, 234, 234, 237, 279, 279, 285, 293, 294, 294, 325, 325, 338, 339, 344, 344, 356, 367, 378, 392, 393, 399, 399, 402, 412, 414, 427, 428, 430, 431, 436, 438, 447, 450, 453, 453, 455, 464, 465, 467, 467, 481, 491, 496, 501, 504, 514, 515, 519, 520, 536, 544, 564, 571, 573, 577, 579, 581, 597, 599, 621, 669, 674, 674, 680, 688, 715, 715], "ζ = 1/4*": [91, 95, 153, 164, 166, 168, 171, 187, 190, 204, 209, 210, 214, 219, 225, 228, 232, 245, 246, 249, 251, 254, 308, 310, 310, 311, 313, 334, 335, 348, 351, 354, 358, 369, 383, 387, 391, 395, 399, 402, 405, 414, 416, 420, 423, 432, 433, 438, 440, 450, 453, 455, 456, 456, 461, 466, 469, 470, 481, 486, 496, 502, 514, 520, 524, 532, 535, 547, 564, 571, 573, 576, 578, 580, 595, 613, 622, 666, 676, 679, 681, 690, 708, 721], "ζ = 1/2": [146, 154, 154, 159, 161, 167, 167, 174, 204, 209, 209, 215, 227, 229, 229, 230, 256, 272, 272, 273, 277, 279, 279, 293, 306, 306, 310, 314, 315, 349, 349, 353, 363, 371, 371, 390, 392, 401, 401, 405, 405, 408, 412, 425, 426, 435, 435, 440, 442, 444, 444, 445, 460, 461, 461, 461, 465, 465, 466, 469, 506, 508, 516, 522, 522, 534, 534, 552, 562, 571, 576, 576, 579, 579, 580, 618, 641, 675, 675, 675, 678, 687, 687, 718]}, "(0, 0, ζ)": {"ζ = 0": [0, 0, 0, 152, 156, 168, 169, 206, 208, 208, 208, 212, 217, 217, 218, 226, 226, 234, 234, 238, 279, 279, 286, 293, 293, 294, 325, 325, 338, 339, 344, 344, 358, 367, 378, 392, 392, 399, 399, 406, 412, 414, 427, 427, 430, 430, 438, 447, 447, 448, 450, 455, 455, 455, 464, 467, 467, 490, 491, 496, 501, 504, 514, 514, 519, 520, 520, 544, 571, 571, 573, 576, 579, 581, 599, 599, 621, 674, 674, 680, 688, 688, 692, 715], "ζ = 1/4*": [47, 47, 79, 130, 131, 179, 180, 201, 202, 211, 213, 213, 213, 215, 220, 221, 225, 235, 239, 242, 257, 258, 273, 278, 297, 321, 330, 334, 338, 338, 350, 353, 368, 374, 381, 386, 394, 395, 404, 404, 405, 420, 420, 424, 432, 433, 440, 442, 443, 448, 449, 449, 454, 457, 461, 472, 474, 480, 489, 493, 495, 514, 515, 515, 519, 519, 524, 541, 569, 570, 571, 574, 585, 585, 596, 597, 628, 664, 672, 678, 691, 696, 702, 714], "ζ = 1/2": [91, 91, 92, 92, 154, 154, 191, 191, 192, 192, 206, 206, 221, 221, 223, 223, 237, 237, 244, 244, 254, 254, 258, 258, 311, 311, 337, 337, 344, 344, 354, 354, 378, 378, 391, 391, 394, 394, 399, 399, 405, 405, 423, 423, 433, 433, 445, 445, 446, 446, 451, 451, 453, 453, 455, 455, 483, 483, 485, 485, 504, 504, 517, 517, 519, 519, 534, 534, 568, 568, 572, 572, 592, 592, 592, 592, 645, 645, 674, 674, 700, 700, 710, 710]}}, "density_of_states": {"bin_width_cm-1": 40, "percent_of_modes": [0, 0, 1, 3, 5, 11, 5, 4, 7, 9, 11, 12, 8, 4, 9, 2, 4, 4, 0]}, "mean_frequency_cm-1": 404, "mean_frequency_by_element_cm-1": {"Mg": 350, "Fe": 270, "Cr": 325, "O": 470}, "debye_temperature_of_the_mean_frequency_K": 774, "widest_gap_cm-1": 10, "branch_groups": [{"branches": 68, "range_cm-1": [0, 552], "kinetic_energy_percent": {"O": 50, "Mg": 17, "Cr": 17, "Fe": 16}}, {"branches": 16, "range_cm-1": [562, 727], "kinetic_energy_percent": {"O": 89}}], "zero_point_energy_meV_per_atom": 75.1, "vibrational_free_energy_meV_per_atom": {"50 K": 75, "100 K": 74, "200 K": 69, "298 K": 58, "600 K": -13, "1000 K": -160}, "vibrational_entropy_J_per_K_mol_atoms": {"50 K": 0.3, "100 K": 2.1, "200 K": 8.3, "298 K": 14.6, "600 K": 29.2, "1000 K": 41.2}, "isochoric_heat_capacity_J_per_K_mol_atoms": {"50 K": 1.0, "100 K": 4.9, "200 K": 13.3, "298 K": 18.1, "600 K": 22.9, "1000 K": 24.2}, "isochoric_specific_heat_at_298_K_J_per_g_K": 0.646, "mean_on_site_force_constant_N_per_m": {"Mg": 193, "Fe": 302, "Cr": 378, "O": 227}, "rms_displacement_along_one_axis_at_298_K_Å": {"Mg": 0.068, "Fe": 0.06, "Cr": 0.055, "O": 0.067}, "rms_displacement_along_one_axis_at_0_K_Å": {"Mg": 0.048, "Fe": 0.037, "Cr": 0.035, "O": 0.051}, "rms_displacement_by_axis_at_298_K_Å": {"Mg": {"c": 0.068, "perpendicular to c": 0.067}, "Fe": {"c": 0.061, "perpendicular to c": 0.06}, "Cr": {"c": 0.055, "perpendicular to c": 0.055}, "O": {"c": 0.068, "perpendicular to c": 0.067}}}, "structure": {"cell": {"a": 5.893, "c": 8.322}, "sites": [["Mg", "4a", 0, 0.2479, 0], ["Fe", "4c", 0.2516, 0.2516, 0.375], ["Cr", "4b", 0.5, 0.2476, 0], ["O", "8d", 0.016, 0.2595, 0.7516], ["O", "8d", 0.2587, 0.4862, 0.9881]], "relaxed_in": "r²SCAN+U (U = 2.5 eV on Fe and 1 eV on Cr)", "starting_structure": "a calculated one from the Open Quantum Materials Database"}, "ground_state": {"method": "r²SCAN+U", "program": "dft", "energy_above_hull_meV_per_atom": 0, "magnetic_order": "ferrimagnetic"}, "notes_on_the_results": {"notes": ["The optical frequencies at Γ are without the shift of the longitudinal modes, which takes none above the highest.", "The zone's boundary is listed only where a wave doubles the cell. The softest mode there has 31% of its kinetic energy on Fe, 31% on O, 27% on Cr and 12% on Mg, and moves the atoms mostly perpendicular to c."]}, "run_times": {"this_property": ["r²SCAN+U single point, 101 runs (spin-polarised): from 52 s (28 atoms, 128 k-points) to 8.8 min (56 atoms, 64 k-points) on 16 vCPUs, summing to 4.9 h.", "PBEsol+U single point, 2 runs (28 atoms, spin-polarised): 36 s (150 k-points) and 43 s (36 k-points) on 4 vCPUs.", "PBEsol+U relaxation (28 atoms, 36 k-points, spin-polarised, 5 steps): 14 s on 16 vCPUs (Intel Xeon).", "PBEsol+U single point with band energies, 3 runs (28 atoms, 150 k-points, spin-polarised): from 34 s (bands at 12 k-points) to 43 s (bands at 65 k-points) on 16 vCPUs (Intel Xeon), summing to 1.9 min.", "PBEsol+U DFPT permittivity and Born charges with their ground state (28 atoms, 64 k-points, further k-points of its own for the field's response, spin-polarised): 50 s on 16 vCPUs (Intel Xeon).", "phonopy, phonon spectrum and thermal properties from given force constants (28 atoms): 5 s on 4 vCPUs (AMD EPYC).", "phonopy, phonon density of states from given force constants (28 atoms): 2 s on 4 vCPUs (AMD EPYC).", "phonopy, phonon dispersion from given force constants (28 atoms): 2 s on 4 vCPUs (AMD EPYC).", "Together these used 79 vCPU-hours."]}}